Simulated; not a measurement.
{"formula": "Pb2Nb2O3(SeO3)4", "space_group": "C2/c", "property": "the gap and the moments in a hybrid functional", "method": {"name": "a hybrid functional, starting from the crystal as relaxed in r²SCAN", "program": "dft", "settings": {"hybrid": "r2SCAN0"}, "run_in": "r²SCAN0", "as_run": ["The DFT code calculated the crystal as relaxed in r²SCAN, with no atom moved, in r²SCAN0, which has 25% exact exchange at every range, with the rest of exchange and correlation from r²SCAN."], "in_general": "Bands and any moments are made self-consistent in the hybrid from the ground state's magnetic order, with atoms held and without spin–orbit coupling. The less a crystal screens, the more exact exchange it needs. In our tests against 125 nonmagnetic solids' measured gaps, HSE06 was mostly nearer where PBE0 gave under 5 eV, which averaged 0.5 too wide. PBE0 was nearer above. Beyond 6.5 eV both fell short. The DFT code gives the levels and the moments, and our own scripts find the band edges among them.", "caveats": ["Spin–orbit coupling, which is left out, may narrow this gap. In our tests on 186 insulators with lead, pooled over methods from PBE and r²SCAN to hybrids and G₀W₀, it took 0.3 eV off the gap in the median, and up to 1.4."]}, "notes": ["The DFT code calculated the crystal as relaxed in r²SCAN, with no atom moved, in r²SCAN0, which has 25% exact exchange at every range, with the rest of exchange and correlation from r²SCAN."], "structure": {"cell": {"a": 26.686, "b": 7.062, "c": 7.706, "beta": 94.37}, "sites": [["Pb", "8f", 0.2033, 0.1111, 0.3125], ["Nb", "8f", 0.071, 0.492, 0.2385], ["Se", "8f", 0.0797, 0.0754, 0.5147], ["Se", "8f", 0.1888, 0.3911, 0.9384], ["O", "4e", 0, 0.4974, 0.25], ["O", "8f", 0.0747, 0.2286, 0.6891], ["O", "8f", 0.0754, 0.2236, 0.3363], ["O", "8f", 0.0753, 0.4259, 0.0149], ["O", "8f", 0.1407, 0.0221, 0.5307], ["O", "8f", 0.1485, 0.4957, 0.2866], ["O", "8f", 0.217, 0.2343, 0.813], ["O", "8f", 0.2339, 0.4373, 0.4515]], "relaxed_in": "r²SCAN", "starting_structure": "a measured one from the Crystallography Open Database"}, "values": {"band_gap_by_r²SCAN0_in_eV": 4.83}, "notes_on_the_results": {"notes": ["Band gap (r²SCAN0): 4.83 eV, indirect, from a point near k = (0.47, 0.42, −0.15) to a point near k = (0, 0.25, 0). At their nearest, the two edges' k-points lie 0.22 Å⁻¹ apart. The least direct gap is 4.85 eV, at a point near k = (0.13, 0.37, −0.08). Spin–orbit coupling, which is left out, may narrow this gap. In our tests on 186 insulators with lead, pooled over methods from PBE and r²SCAN to hybrids and G₀W₀, it took 0.3 eV off the gap in the median, and up to 1.4. r²SCAN's own gap is 3.05 eV, and its least direct gap is 3.08 eV. Here k is in the reciprocal axes of the conventional cell."]}, "run_times": {"this_calculation": ["r²SCAN0 single point with band energies (46 atoms, 9 k-points, bands at 9 k-points): 68 s on 32 vCPUs (AMD EPYC)."]}}